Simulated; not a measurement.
{"formula": "C30H22Cl2N2O4Pt", "space_group": "P-1", "property": "spin–orbit splittings at the band edges", "method": {"name": "r²SCAN with spin–orbit coupling", "program": "dft", "known_error": "In our tests on 11 semiconductors with no atom heavier than tellurium, r²SCAN's split-off energies were typically 5% under the measured ones (in Carrier and Wei, arXiv:cond-mat/0403409), while its gaps are usually too narrow, and its spin splittings have had only one test against measurement (Sakano et al., arXiv:1205.3005)."}, "notes": ["The bands, and so the gap, were made self-consistent with spin–orbit coupling, with no atom moved.", "The crystal has an inversion, which with time reversal keeps every level twofold, so no band's spins are split.", "Coordinates of k are in the reciprocal axes of the conventional cell.", "The remaining notes are on the crystal's structure and ground state.", "In a crystal of molecules, the gap in r²SCAN+rVV10 was typically 35 to 45% narrower than by G₀W₀ in our tests.", "With spin–orbit coupling a gap in r²SCAN+rVV10 is usually too narrow, so it needn't be nearer the real one than the gap without."], "values": {"r²SCAN_gap_without_the_coupling_eV": 2.19, "r²SCAN_gap_with_the_coupling_eV": 2.0, "valence_top_at": "near k = (0.02, −0.46, 0.04)", "conduction_bottom_at": "near k = (0.02, −0.46, 0.04)", "valence_spin_splitting_meV": 0, "valence_spin_splitting_coefficient_α_eV_Å": 0, "conduction_spin_splitting_meV": 0, "conduction_spin_splitting_coefficient_α_eV_Å": 0}, "structure": {"cell": {"a": 6.895, "b": 9.32, "c": 10.461, "alpha": 91.76, "beta": 92.65, "gamma": 77.67}, "sites": [["N", "2i", 0.1869, 0.1395, 0.9641], ["H", "2i", 0.0341, 0.5785, 0.7466], ["H", "2i", 0.1282, 0.2342, 1.0129], ["H", "2i", 0.1421, 0.9398, 0.5367], ["H", "2i", 0.1961, 0.7898, 0.1378], ["H", "2i", 0.247, 0.0344, 0.3351], ["H", "2i", 0.2905, 0.2567, 0.2167], ["H", "2i", 0.3164, 0.0908, 1.0132], ["H", "2i", 0.3382, 0.4091, 0.4619], ["H", "2i", 0.3457, 0.719, 0.635], ["H", "2i", 0.4316, 0.6435, 0.8583], ["H", "2i", 0.4799, 0.3763, 0.8974], ["Pt", "1a", 0, 0, 0], ["C", "2i", 0.059, 0.6164, 0.1974], ["C", "2i", 0.0869, 0.4659, 0.22], ["C", "2i", 0.1301, 0.2869, 0.7706], ["C", "2i", 0.2159, 0.6728, 0.154], ["C", "2i", 0.2375, 0.1714, 0.8382], ["C", "2i", 0.269, 0.3731, 0.199], ["C", "2i", 0.2776, 0.8853, 0.4919], ["C", "2i", 0.3368, 0.9394, 0.3823], ["C", "2i", 0.3712, 0.255, 0.6134], ["C", "2i", 0.3983, 0.5793, 0.135], ["C", "2i", 0.3936, 0.7595, 0.5485], ["C", "2i", 0.4258, 0.4297, 0.157], ["C", "2i", 0.4305, 0.3118, 0.5039], ["C", "2i", 0.4201, 0.0826, 0.7913], ["C", "2i", 0.4844, 0.1305, 0.6722], ["O", "2i", 0.1956, 0.3278, 0.6605], ["O", "2i", 0.4826, 0.0225, 0.148], ["Cl", "2i", 0.0843, 0.8613, 0.8169]], "relaxed_in": "r²SCAN+rVV10", "starting_structure": "a measured one from the Crystallography Open Database"}, "ground_state": {"method": "r²SCAN+rVV10", "program": "dft", "energy_above_hull_meV_per_atom": 239, "magnetic_order": "none"}, "notes_on_the_results": {"notes": ["Without the coupling, the valence edge at the zone-boundary point k = (0, 0.5, 0) has three levels within 484 meV. With it, the second pair of levels there lies 426 meV lower than the first, and the third 811 meV lower. The closest fit to one threefold level has a split-off energy of 495 meV. That doesn't count as a value, since levels so far apart may be unrelated, and fit by chance.", "Without the coupling, the conduction edge isn't a threefold level that lies clear of the other bands, so it gets no split-off energy."]}, "run_times": {"this_property": ["r²SCAN single point, 2 runs (61 atoms): 10 s (18 k-points) and 22 s (64 k-points) on 16 vCPUs (AMD EPYC).", "r²SCAN single point with band energies, 3 runs (61 atoms, 18 k-points): from 23 s (bands at 31 k-points) to 43 s (bands at 94 k-points) on 16 vCPUs (Intel Xeon), summing to 1.7 min.", "r²SCAN+SOC single point with band energies (61 atoms, 18 k-points, with a search for the band edges over many further k-points): 42 s on 16 vCPUs (Intel Xeon).", "Together these used 47 vCPU-minutes."]}}